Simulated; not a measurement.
{"fragment": "CH2ICHO", "formula": "C2H3OI", "face": "Ru(0001)", "about": "Part of a network of reactions for the thermal atomic layer deposition of Ru on itself. The slab was cut from the crystal at rev-vdW-DF2's lattice (a = 2.711, c = 4.276 Å), and is 6.4 Å thick, with its lowest 50% of atoms held. In rev-vdW-DF2's tests of this slab with Cl, CO and an adatom, a finer k-mesh than the energies' moved an energy of adsorption by up to 0.01 eV (0.5%), a wider cell (where the site was the same) by 0.01 eV (0.6%), and more held layers by 0.07 eV (3.3%), where the percentages are of those energies' mean size.", "method": "Plane-wave PAW DFT. rev-vdW-DF2 made the structures and vibrations, from starts that learned potentials proposed, and r²SCAN+rVV10, optB88-vdW and RPBE are single points on those structures. optB88-vdW is close kin to rev-vdW-DF2, so their agreement shows little, and RPBE has no dispersion, so it binds large fragments too weakly. A star marks what is adsorbed. Each fragment is alone in its cell on a clean face, where a film that grows is crowded and rough. Energies are electronic, with no zero-point energy unless they say so. The slab is Ru64, with its lowest 32 atoms held, in a cell of 1.02 nm² by 22.5 Å, with a dipole correction. Its k-mesh is 2×2 shifted for structures and 3×3 shifted for energies, which are extrapolated from a Gaussian smearing of 0.2 eV. Each energy had a search for lower electronic states. rev-vdW-DF2's also tested for a magnet, and the other methods have spin only where it found one. Free molecules and solids were relaxed in rev-vdW-DF2 too, in cells and meshes of their own, and each method has one cutoff for them and the slab. Atoms count as bonded within 1.22 times the sum of their covalent radii plus 0.1 Å, and hollows of different stacking aren't told apart. Wavenumbers are with the slab held still, so by the reduced mass the stretch of a bond to one of its atoms is too low, by up to about half where that atom is much the lighter.", "search": "The learned potential PET-MAD relaxed 112 starts, which were made by docking it at random sites. It then tried 64 changes to the lowest. Another learned potential relaxed 144 more starts. DFT relaxed 5 of the proposed structures.", "known_errors": ["Against 9 binding energies of H, O and small molecules on Ru, Rh and Ir, derived from measurements, the mean absolute error was 0.33 eV (29% of the mean size) in rev-vdW-DF2, 0.49 (43%) in r²SCAN+rVV10, 0.33 (29%) in optB88-vdW and 0.29 (25%) in RPBE. In rev-vdW-DF2, all of them were too strong. RPBE's error is mostly that of NH₃ and two alkanes, which it binds too weakly or not at all. In rev-vdW-DF2, 7 differences between them of over 0.2 eV (0.61 on average) were 25% off, and 100% had the right sign. So rev-vdW-DF2 missed our pass mark (0.2 eV and 25%, with differences under 50% off and 85% right in sign). Trends between faces are barely tested. No measured case had a halogen, a precursor or a large ligand, or was on Mo or a compound.", "A random 75 early fragments were searched again, about three times as hard and from another seed. In rev-vdW-DF2 that found a state over 0.1 eV lower (3% of a mean formation energy) in 6 of them, by at most 0.8 eV. The larger ones among them had had about 50 to 65 starts on PET-MAD, where later ones have 112."], "first_starts_that_became_something_else_on_PET-MAD": {"CH2CHO* + I*": 54}, "adsorption_energy_eV": {"reaction": "CH2ICHO(g) → CH2ICHO*", "rev-vdW-DF2": -2.14, "r²SCAN+rVV10": -2.48, "optB88-vdW": -2.05, "RPBE": -0.59, "range": "1.89 eV, 104% of their mean size (0.43 eV without RPBE)", "signs": "agree"}, "formation_energy_eV": {"reaction": "H2O(g) + 2 CH4(g) + HI(g) → CH2ICHO* + 4 H2(g)", "rev-vdW-DF2": 1.01, "r²SCAN+rVV10": 1.08, "optB88-vdW": 1.02, "RPBE": 2.84, "range": "1.83 eV, 123% of their mean size (0.07 eV without RPBE)", "signs": "agree"}, "desorption": {"about": "Whole, by detailed balance with an ideal gas, assuming that every collision sticks with no barrier, on 15 sites a nm². It may react sooner. The adsorbate's atoms vibrate harmonically on a rigid slab, with imaginary modes and those under 50 cm⁻¹ raised to that, which understates the entropy of what is loosely bound.", "°C": [200, 300, 400], "rev-vdW-DF2_zero_point_change_on_adsorbing_eV": -0.01, "free_energy_of_adsorption_at_10_Pa_eV": {"rev-vdW-DF2": [-0.74, -0.45, -0.17], "r²SCAN+rVV10": [-1.07, -0.78, -0.5], "optB88-vdW": [-0.64, -0.35, -0.07]}, "log10_rate_constant_per_s": {"rev-vdW-DF2": [-4.1, -0.2, 2.5], "r²SCAN+rVV10": [-7.6, -3.1, 0.0], "optB88-vdW": [-3.1, 0.6, 3.2], "range": [4.5, 3.7, 3.2]}, "unbound_at_this_structure_or_too_weakly_bound_for_a_rate_in": ["RPBE"]}, "in_rev-vdW-DF2": {"bonded": "O to 2 Ru; C to 1 Ru; I to 2 Ru", "bonds_to_the_slab_Å": {"O1–Ru(s)": [2.19, 2.2], "C2–Ru(s)": [2.12], "I7–Ru(s)": [2.67, 2.79]}, "own_bonds_Å": {"O1–C2": 1.42, "C2–H3": 1.11, "C2–C4": 1.5, "C4–H5": 1.1, "C4–H6": 1.1, "C4–I7": 2.31}, "bader_charge_e": -0.52, "bader_charges_e": {"O1": -0.94, "C2": 0.32, "H3": 0.0, "C4": -0.13, "H5": 0.05, "H6": 0.04, "I7": 0.13}, "work_function_eV": {"clean": 5.3, "with_it": 4.5}, "d_band_centre_of_the_bonded_atoms_when_clean_eV": -1.46, "largest_move_of_a_slab_atom_Å": 0.08, "wavenumbers_cm-1": "50 70 115 120 193 228 307 359 435 501 711 852 914 999 1033 1107 1294 1382 2811 2935 3021", "poses_and_their_eV_above_it_on_the_structures_mesh": [["O to 1 Ru; C to 2 Ru; H to 1 Ru; I to 2 Ru", 0.0], ["O to 2 Ru; C to 1 Ru; I to 2 Ru", 0.0]], "structure_Å": "O1 0.00 0.00 1.77; C2 -1.04 -0.95 1.94; H3 -0.59 -1.91 2.27; C4 -2.14 -0.57 2.90; H5 -2.59 0.41 2.72; H6 -1.93 -0.76 3.96; I7 -3.87 -2.01 2.38; Ru(s) -0.46 1.32 0.07; Ru(s) 0.91 -0.95 0.02; Ru(s) -1.79 -1.02 -0.05; Ru(s) -3.19 -3.36 0.04; Ru(s) -4.55 -0.99 0.01"}, "doubts": ["Some of these results are doubtful; see the notes after them."], "notes_on_the_results": {"doubts": ["In DFT 2 of its 5 starts didn't stay whole, and the lowest of those became CH2CHO* + I*, so this minimum may be a high and short-lived one, whose energy is no guide to how strongly the face binds it."]}, "run_times": ["a search for a fragment's poses with the learned potential PET-MAD (71 atoms): 499 s on 16 vCPUs (Intel Xeon).", "relaxations with a learned potential, and not DFT (71 atoms): 11 s on one shared H100.", "rev-vdW-DF2 relaxation of a slab, 6 runs (64 to 71 atoms): 29 to 664 s each on 16 vCPUs (AMD EPYC, Intel Xeon).", "rev-vdW-DF2 single point on a slab, with a search for lower electronic states, 4 runs (64 to 71 atoms): 16 to 310 s each on 16 vCPUs (AMD EPYC).", "r²SCAN+rVV10 single point on a slab, with a search for lower electronic states, 2 runs (64 to 71 atoms): 130 to 219 s each on 16 vCPUs (AMD EPYC, Intel Xeon).", "optB88-vdW single point on a slab, with a search for lower electronic states, 2 runs (64 to 71 atoms): 32 to 147 s each on 16 vCPUs (AMD EPYC, Intel Xeon).", "RPBE single point on a slab, with a search for lower electronic states, 2 runs (64 to 71 atoms): 24 to 51 s each on 16 vCPUs (AMD EPYC).", "rev-vdW-DF2 force constants of an adsorbate by finite differences in the DFT code, 2 runs (71 atoms): 234 to 322 s each on 16 vCPUs (AMD EPYC)."]}